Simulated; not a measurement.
{"title": "On bare β-Ga₂O₃(010), one Ga atom takes 3 Cl and then 2 NMe₃", "sort": "ligand addition", "process": "A model of a step in thermal atomic layer etching. Materials and reagents are varied systematically, so this pair needn't be a known or workable etch.", "surface": "bare β-Ga₂O₃(010). The reacting atom is one of the top Ga atoms, chosen for its low coordination. It starts with 3 O as neighbours.", "notation": "Each energy is that of its equation's right side less the left, so it's negative where energy is released. What isn't in square brackets is a gas. NMe₃ is trimethylamine.", "series": [{"series": "On oxides, a metal atom takes 3 Cl and then 2 NMe₃", "what_changes": "the surface", "here": "bare β-Ga₂O₃(010)"}, {"series": "On bare β-Ga₂O₃(010), one Ga atom takes 3 Cl and then 2 of a neutral base", "what_changes": "the ligand", "here": "NMe₃"}, {"series": "On bare β-Ga₂O₃(010), one Ga atom takes 3 Cl and then one NMe₃ after another", "what_changes": "their number", "here": 2}], "method": {"slab": "The slab was cut from the bulk crystal, with 6 planes, of which the lowest 2 are held. Its back is bare and relaxed. For this record DFT relaxed all but the 40 held atoms of the slab's 120 (Ga₄₈O₇₂), in a periodic cell of 11.59 by 12.21 Å at 104° (1.37 nm²) that is 27.5 Å high.", "dft": "Plane-wave PAW DFT in our DFT code, with a cutoff of 570 eV (around which the plane waves fade out), the Γ point alone, Gaussian smearing of 0.02 eV and a dipole correction. Each gas is one molecule in a box, at the same cutoff. Structures were converged on r²SCAN+rVV10's own forces, to 0.03 eV/Å unless a doubt says otherwise, by our optimiser, in which a learned potential only chooses the next point. Each energy is then a single point with a search for lower electronic states, magnetic ones included. The values in HSE06-D3(BJ), rev-vdW-DF2, RPBE and ωB97M-V are such single points on r²SCAN+rVV10's structures, and not those methods' own minima or saddles. RPBE has no dispersion term, so can put a state that dispersion binds, as it does a large adsorbed molecule, far too high.", "search": "Each changed surface was searched with the potential PET-MAD-S 1.6, learned from r²SCAN without spin, with D3(BJ) added, in 576 to 864 relaxations from random starts, short hot dynamics, ligands placed anew, hops of anions and hops of protons. Only forms in which every ligand is whole and bonded to the reacting atom, and no other metal atom has moved by over 1.6 Å, were counted. Those counts include a deeper search, from new starts and with more moves of anions, for the surface with 3 Cl and 1 NMe₃ on its Ga atom and 3 H on its O atoms, the surface with 3 Cl and 2 NMe₃ on its Ga atom and 3 H on its O atoms and the surface without its Ga atom and with 3 H in its place. Some of its starts had the Cl and OH where other ligands' searches had put them. The vacancy was also searched without the limit on moves, which gained 0.1 eV at most. Molecules' shapes and spins were searched with the learned potential OrbMol-v2. DFT relaxed the lowest one or few of each, and its own lowest is given. A lower form may exist.", "crystal": "The bulk crystal is Ga₂O₃ in the space group C2/m, relaxed in r²SCAN+rVV10, with a 7×7×4 mesh of k-points."}, "known_errors": ["This sort of step hasn't been checked against measurements on surfaces.", "A search with twice the effort and another seed led DFT to a form of one of the changed surfaces over 0.1 eV lower in 11 of 46 repeated cases (by up to 1.33 eV). Those repeats were made without any deeper search. On halides, slabs with 1.5 to 2.1 times the atoms changed 12 cases' energies by 0.076 eV on average (2.1% of their mean size), and by at most 0.22. VASP, on the same structures and where it found the same total moments, changed 26 cases' energies by 0.035 eV on average (1.3% of their mean size), and by at most 0.18. A finer k-mesh changed 24 cases' energies by 0.007 eV on average (0.2% of their mean size), and by at most 0.08.", "With two or more ligands on the atom, one search alone can miss a far lower form. ", "Molecules and crystals passed our check of the changes between like cases, against measured or tabulated enthalpies, which include the vibrations that these energies lack. r²SCAN+rVV10's mean errors, with their shares of the enthalpies' mean size, were 0.17 eV (5%) for 19 sublimations of halides, 0.10 eV (9%) for 13 gaseous dimers and adducts, 0.31 eV (33%) for 9 gas reactions that each exchange two to four F for Cl (half of it from InF₃ alone) and 0.33 eV (35%) for 4 reactions that form gaseous acetylacetonates. In the first two groups its values mostly lie above the enthalpies. On r²SCAN+rVV10's structures the four shares were 4, 8, 50 and 52% in HSE06-D3(BJ); 11, 10, 39 and 46% in rev-vdW-DF2; 43, 42, 41 and 53% in RPBE; 4, 5, 35 and 24% in ωB97M-V.", "Energies are electronic ones, extrapolated to no smearing, with no zero-point, thermal or entropy terms and no spin–orbit coupling. They hold for this slab and coverage, and the slab's size wasn't varied for this case.", "These are differences between minima. No barrier was calculated, nor any decomposition of the ligands, and each gas is the one written molecule, though some would condense or form larger ones."], "values": [{"quantity": "energy to take up the last ligand", "definition": "[the surface with 3 Cl and 1 NMe₃ on its Ga atom and 3 H on its O atoms] + NMe₃ → [the surface with 3 Cl and 2 NMe₃ on its Ga atom and 3 H on its O atoms]", "eV": {"r²SCAN+rVV10": -0.2, "HSE06-D3(BJ)": -0.17, "rev-vdW-DF2": -0.16, "RPBE": 1.18, "ωB97M-V": -0.29}, "agreement": "The 4 methods with dispersion agree on the sign, and span 0.13 eV, or 65% of r²SCAN+rVV10's value. RPBE, without dispersion, has the opposite sign to r²SCAN+rVV10."}, {"quantity": "energy for the atom to leave with its ligands", "definition": "[the surface with 3 Cl and 2 NMe₃ on its Ga atom and 3 H on its O atoms] → [the surface without its Ga atom and with 3 H in its place] + GaCl₃(NMe₃)₂", "eV": {"r²SCAN+rVV10": 2.45, "HSE06-D3(BJ)": 2.49, "rev-vdW-DF2": 1.95, "RPBE": -0.52, "ωB97M-V": 2.49}, "agreement": "The 4 methods with dispersion agree on the sign, and span 0.54 eV, or 22% of r²SCAN+rVV10's value. RPBE, without dispersion, has the opposite sign to r²SCAN+rVV10."}, {"quantity": "energy of the whole removal from this site", "definition": "[the starting surface] + 3 HCl + 2 NMe₃ → [the surface without its Ga atom and with 3 H in its place] + GaCl₃(NMe₃)₂", "eV": {"r²SCAN+rVV10": -6.38, "HSE06-D3(BJ)": -6.26, "rev-vdW-DF2": -5.88, "RPBE": -4.94, "ωB97M-V": -6.33}, "agreement": "The 4 methods with dispersion agree on the sign, and span 0.50 eV, or 8% of r²SCAN+rVV10's value. RPBE, without dispersion, has the same sign as r²SCAN+rVV10."}, {"quantity": "energy of the whole removal from the bulk crystal", "definition": "[one Ga atom's share of the bulk crystal] + 3 HCl + 2 NMe₃ → GaCl₃(NMe₃)₂ + 1.5 H₂O", "eV": {"r²SCAN+rVV10": -2.4, "HSE06-D3(BJ)": -2.38, "rev-vdW-DF2": -2.36, "RPBE": -2.02, "ωB97M-V": -2.39}, "agreement": "The 4 methods with dispersion agree on the sign, and span 0.04 eV, or 2% of r²SCAN+rVV10's value. RPBE, without dispersion, has the same sign as r²SCAN+rVV10."}], "notes": ["In the search for the surface with 3 Cl and 1 NMe₃ on its Ga atom and 3 H on its O atoms, the learned potential met a form 0.90 eV below its own lowest, in which a ligand was no longer bonded to the reacting atom, and which DFT didn't calculate. That form was passed over, so the state may be metastable.", "With 3 Cl and 1 NMe₃, 2 of the surface's own O have changed site. That state's energy includes this, on which the methods can differ much.", "With 3 Cl and 1 NMe₃, the Ga atom has moved 4.3 Å from its site, and is already partly removed.", "With 3 Cl and 1 NMe₃, a ligand is mainly bonded to a neighbouring Ga atom.", "In the search for the surface with 3 Cl and 2 NMe₃ on its Ga atom and 3 H on its O atoms, the learned potential met a form 1.37 eV below its own lowest, in which a ligand was no longer bonded to the reacting atom, and which DFT didn't calculate. That form was passed over, so the state may be metastable.", "With 3 Cl and 2 NMe₃, 1 of the surface's own O has changed site. That state's energy includes this, on which the methods can differ much.", "With 3 Cl and 2 NMe₃, the Ga atom has moved 3.2 Å from its site, and is already partly removed.", "With 3 Cl and 2 NMe₃, a ligand is mainly bonded to a neighbouring Ga atom.", "Around the vacancy, 1 of the surface's own O has changed site. That state's energy includes this, on which the methods can differ much."], "states": {"about": "All of these are r²SCAN+rVV10's, unless a key names another method. An atom's number is its place in the cell, and a bonded neighbour is any atom within about 1.3 times the sum of the covalent radii. A slab's gap and edges are those of the whole thin slab at its k-points, surface states and underside included, so they aren't the material's own. Where a molecule has no bound empty level, its LUMO is a state of its box. The dipole is the whole cell's, and is positive where its positive end is on top. Numbers differ from state to state. Positions are those of the reacting atom, its ligands and their bonded neighbours, or of the atoms around a vacancy, with the vacuum along +z.", "each": [{"state": "the starting surface", "formula": "Ga₄₈O₇₂", "bonded_neighbours_Å": {"Ga104": "O111 1.73, O116 1.79, O98 1.83"}, "bonds_that_tie_it_to_the_surface_Å": {"Ga104": [1.73, 1.79, 1.83]}, "bader_charges_e": {"Ga104": 1.85}, "gap_eV": {"r²SCAN+rVV10": 1.92, "HSE06-D3(BJ)": 3.11}, "band_edges_from_the_vacuum_eV": {"r²SCAN+rVV10": {"highest_filled": -6.41, "lowest_empty": -4.48}, "HSE06-D3(BJ)": {"highest_filled": -7.19, "lowest_empty": -4.08}}, "dipole_e_Å": 0.0, "positions_Å": "O98 4.44 11.78 12.22; Ga104 4.29 10.41 13.43; O111 2.68 9.92 13.80; O116 5.84 9.57 13.76"}, {"state": "the surface with 3 Cl and 1 NMe₃ on its Ga atom and 3 H on its O atoms", "formula": "Ga₄₈C₃H₁₂NO₇₂Cl₃", "other_starts_relaxed_by_dft_lie_higher_by_eV": [0.0, 0.12, 0.24, 0.33, 0.4], "bonded_neighbours_Å": {"Ga104": "O116 1.83, O112 1.90, N127 2.15, Cl122 2.39, Cl125 2.47", "H121": "O111 0.96", "H124": "O118 1.04", "H126": "O98 0.99"}, "bonds_that_tie_it_to_the_surface_Å": {"Ga104": [1.83, 1.9]}, "ligands'_bonds_to_metal_atoms_Å": ["Cl: Cl122–Ga104 2.39, Cl122–Ga107 2.50", "Cl: Cl123–Ga102 2.19, Cl123–Ga104 2.86", "Cl: Cl125–Ga103 2.39, Cl125–Ga104 2.47", "NMe₃: N127–Ga104 2.15"], "rise_from_its_starting_place_Å": 1.95, "bader_charges_e": {"Ga104": 1.85, "Cl122": -0.65, "Cl123": -0.63, "Cl125": -0.63, "N127": -1.07, "sum over the ligands": -1.72}, "gap_eV": {"r²SCAN+rVV10": 2.04, "HSE06-D3(BJ)": 3.23}, "dipole_e_Å": 0.75}, {"state": "the surface with 3 Cl and 2 NMe₃ on its Ga atom and 3 H on its O atoms", "formula": "Ga₄₈C₆H₂₁N₂O₇₂Cl₃", "other_starts_relaxed_by_dft_lie_higher_by_eV": [0.14, 0.35], "bonded_neighbours_Å": {"Ga104": "O116 1.92, N138 2.23, N124 2.26, Cl123 2.26, Cl137 2.36", "H121": "O118 1.03", "H122": "O98 0.99", "H152": "O109 0.97"}, "bonds_that_tie_it_to_the_surface_Å": {"Ga104": [1.92]}, "ligands'_bonds_to_metal_atoms_Å": ["Cl: Cl123–Ga104 2.26", "NMe₃: N124–Ga104 2.26", "Cl: Cl137–Ga104 2.36, Cl137–Ga108 2.45", "NMe₃: N138–Ga104 2.23", "Cl: Cl151–Ga102 2.16, Cl151–Ga104 2.85"], "rise_from_its_starting_place_Å": 2.67, "bader_charges_e": {"Ga104": 1.75, "Cl123": -0.62, "N124": -1.07, "Cl137": -0.62, "N138": -1.07, "Cl151": -0.6, "sum over the ligands": -1.58}, "gap_eV": {"r²SCAN+rVV10": 2.04, "HSE06-D3(BJ)": 3.23}, "band_edges_from_the_vacuum_eV": {"r²SCAN+rVV10": {"highest_filled": -6.05, "lowest_empty": -4.01}, "HSE06-D3(BJ)": {"highest_filled": -6.89, "lowest_empty": -3.65}}, "dipole_e_Å": 0.27, "positions_Å": "O98 4.48 11.87 12.19; Ga102 7.14 13.00 13.85; Ga104 5.95 9.63 16.10; Ga108 5.79 7.86 13.61; O109 8.74 13.95 13.68; O116 6.28 9.55 14.21; O118 6.08 5.95 13.68; H121 7.08 5.83 13.88; H122 5.44 11.77 12.41; Cl123 5.88 10.44 18.21; N124 7.84 8.61 16.81; C125 7.58 7.81 18.03; C126 8.90 9.60 17.11; C127 8.34 7.68 15.78; H128 7.31 8.47 18.85; H129 8.49 7.26 18.28; H130 6.78 7.11 17.84; H131 8.55 10.29 17.87; H132 9.79 9.07 17.48; H133 9.14 10.14 16.20; H134 8.54 8.25 14.87; H135 9.27 7.21 16.12; H136 7.61 6.90 15.63; Cl137 4.96 7.51 15.88; N138 3.88 10.44 15.92; C139 2.99 9.93 16.99; C140 3.26 10.07 14.63; C141 3.89 11.92 16.03; H142 2.96 8.84 16.94; H143 1.98 10.33 16.81; H144 3.35 10.24 17.96; H145 3.87 10.45 13.81; H146 3.18 8.98 14.58; H147 2.25 10.49 14.61; H148 2.86 12.28 16.04; H149 4.39 12.36 15.17; H150 4.40 12.21 16.94; Cl151 7.24 12.17 15.84; H152 9.28 13.90 14.48"}, {"state": "NMe₃", "formula": "C₃H₉N", "bader_charges_e": {"N1": -1.03}}, {"state": "the surface without its Ga atom and with 3 H in its place", "formula": "Ga₄₇H₃O₇₂", "other_starts_relaxed_by_dft_lie_higher_by_eV": [0.09, 0.23], "bonded_neighbours_Å": {"H120": "O98 0.98", "H121": "O110 0.97", "H122": "O115 0.97", "O98": "H120 0.98, Ga64 1.88, Ga88 1.96", "O115": "H122 0.97, Ga107 1.87, Ga86 2.17", "Ga85": "O99 1.89, O71 1.91, O93 1.95, O75 1.95, O114 1.97", "Ga88": "O109 1.82, O70 1.94, O98 1.96, O96 1.98, O113 2.21", "Ga86": "O111 1.84, O72 1.92, O94 2.00, O100 2.02, O115 2.17", "Ga101": "O109 1.77, O112 1.84, O99 1.89, O110 1.98", "O110": "H121 0.97, Ga103 1.92, Ga101 1.98", "Ga103": "O111 1.78, O97 1.87, O114 1.88, O110 1.92"}, "gap_eV": {"r²SCAN+rVV10": 1.98, "HSE06-D3(BJ)": 3.16}, "dipole_e_Å": 0.21, "positions_Å": "Ga85 4.27 -1.89 12.07; Ga86 -1.05 -1.86 12.46; Ga88 6.83 1.89 12.49; O98 7.34 0.01 12.24; Ga101 4.10 1.10 13.76; Ga103 1.73 -1.05 13.75; O110 2.80 0.09 14.86; O115 -2.55 -2.35 13.94; H120 8.28 -0.10 12.50; H121 2.26 0.84 15.15; H122 -1.97 -2.25 14.71"}, {"state": "GaCl₃(NMe₃)₂", "formula": "GaC₆H₁₈N₂Cl₃", "bonded_neighbours_Å": {"Ga1": "Cl2 2.21, Cl3 2.21, Cl4 2.21, N18 2.24, N5 2.25"}, "bader_charges_e": {"Ga1": 1.68, "Cl2": -0.64, "Cl3": -0.64, "Cl4": -0.64, "N5": -1.07, "N18": -1.07}, "homo_lumo_gap_eV": {"r²SCAN+rVV10": 5.68, "HSE06-D3(BJ)": 6.54}, "positions_Å": "Ga1 8.42 8.53 10.01; Cl2 7.06 6.78 9.98; Cl3 7.58 10.57 10.08; Cl4 10.61 8.22 9.98; N5 8.39 8.59 7.77; C6 7.01 8.79 7.29; C7 9.24 9.69 7.28; C8 8.91 7.32 7.22; H9 6.63 9.73 7.68; H10 6.38 7.97 7.63; H11 7.00 8.82 6.19; H12 9.22 9.72 6.19; H13 10.26 9.55 7.63; H14 8.86 10.63 7.68; H15 8.89 7.35 6.13; H16 8.28 6.50 7.57; H17 9.93 7.16 7.57; N18 8.44 8.46 12.26; C19 9.30 9.54 12.78; C20 8.97 7.17 12.72; C21 7.08 8.64 12.78; H22 10.31 9.42 12.40; H23 9.31 9.51 13.88; H24 8.91 10.50 12.45; H25 8.98 7.14 13.82; H26 8.34 6.37 12.35; H27 9.98 7.04 12.34; H28 6.68 9.60 12.45; H29 6.44 7.84 12.41; H30 7.10 8.61 13.88"}, {"state": "HCl", "formula": "HCl", "bonded_neighbours_Å": {"H1": "Cl2 1.28"}, "bader_charges_e": {"H1": 0.29, "Cl2": -0.29}}, {"state": "H₂O", "formula": "H₂O", "bonded_neighbours_Å": {"H1": "O2 0.96"}, "bader_charges_e": {"H1": 0.57, "O2": -1.14}}]}, "run_times": ["r²SCAN+rVV10 relaxation in our DFT code, with the learned potential PET-MAD choosing the steps, 16 runs (120 to 152 atoms): 57 to 141 s each on 16 vCPUs (AMD EPYC, AMD EPYC 9755, Intel Xeon).", "r²SCAN+rVV10 single point in our DFT code, with a search for lower electronic states, 16 runs (120 to 152 atoms): 66 to 330 s each on 16 vCPUs (AMD EPYC, AMD EPYC 9755, Intel Xeon, Intel Xeon 6975P-C).", "search for low forms with the learned potential PET-MAD and D3(BJ), 26 runs (122 to 152 atoms): 727 to 3,601 s each on 16 vCPUs (AMD EPYC, Intel Xeon).", "search for low forms with the learned potential PET-MAD and D3(BJ) (120 atoms): 2,287 s on 32 vCPUs (AMD EPYC).", "rev-vdW-DF2 single point in our DFT code, with a search for lower electronic states, 5 runs (120 to 152 atoms): 42 to 105 s each on 16 vCPUs (AMD EPYC, AMD EPYC 9755, Intel Xeon).", "RPBE single point in our DFT code, with a search for lower electronic states, 5 runs (120 to 152 atoms): 30 to 59 s each on 16 vCPUs (AMD EPYC, Intel Xeon, Intel Xeon 6975P-C).", "HSE06-D3(BJ) single point in our DFT code, with a search for lower electronic states, 2 runs (120 to 122 atoms): 12 to 14 s each on one H200.", "ωB97M-V single point in our DFT code, with a search for lower electronic states, 2 runs (120 to 122 atoms): 27 to 41 s each on one H200.", "HSE06-D3(BJ) single point in our DFT code, with a search for lower electronic states, 3 runs (122 to 152 atoms): 19 to 24 s each on one H100.", "ωB97M-V single point in our DFT code, with a search for lower electronic states, 3 runs (122 to 152 atoms): 35 to 47 s each on one H100.", "search for a molecule's low forms with the learned potential OrbMol-v2, 4 runs (2 to 30 atoms): 8 to 174 s each on 8 vCPUs (AMD EPYC).", "r²SCAN+rVV10 relaxation of a molecule in our DFT code, with the learned potential OrbMol-v2 choosing the steps, 4 runs (2 to 30 atoms): 13 to 86 s each on 16 vCPUs (AMD EPYC).", "r²SCAN+rVV10 single point of a molecule in our DFT code, with a search for lower electronic states, 3 runs (2 to 13 atoms): 32 to 40 s each on 8 vCPUs (AMD EPYC).", "rev-vdW-DF2 single point of a molecule in our DFT code, with a search for lower electronic states, 3 runs (2 to 13 atoms): 18 to 22 s each on 8 vCPUs (AMD EPYC).", "RPBE single point of a molecule in our DFT code, with a search for lower electronic states, 3 runs (2 to 13 atoms): 9 to 11 s each on 8 vCPUs (AMD EPYC).", "HSE06-D3(BJ) single point of a molecule in our DFT code, with a search for lower electronic states, 3 runs (2 to 13 atoms): 17 to 30 s each on 8 vCPUs (AMD EPYC).", "ωB97M-V single point of a molecule in our DFT code, with a search for lower electronic states, 3 runs (2 to 13 atoms): 60 to 89 s each on 8 vCPUs (AMD EPYC).", "r²SCAN+rVV10 single point of a molecule in our DFT code, with a search for lower electronic states (30 atoms): 88 s on 16 vCPUs (AMD EPYC 9755).", "rev-vdW-DF2 single point of a molecule in our DFT code, with a search for lower electronic states (30 atoms): 90 s on 16 vCPUs (Intel Xeon).", "RPBE single point of a molecule in our DFT code, with a search for lower electronic states (30 atoms): 25 s on 16 vCPUs (Intel Xeon 6975P-C).", "HSE06-D3(BJ) single point of a molecule in our DFT code, with a search for lower electronic states (30 atoms): 17 s on one H100.", "ωB97M-V single point of a molecule in our DFT code, with a search for lower electronic states (30 atoms): 21 s on one H100.", "r²SCAN+rVV10 single point of the bulk crystal in our DFT code, with a search for lower electronic states (10 atoms): 12 s on 16 vCPUs (AMD EPYC).", "rev-vdW-DF2 single point of the bulk crystal in our DFT code, with a search for lower electronic states (10 atoms): 10 s on 16 vCPUs (AMD EPYC).", "RPBE single point of the bulk crystal in our DFT code, with a search for lower electronic states (10 atoms): 10 s on 16 vCPUs (AMD EPYC).", "HSE06-D3(BJ) single point of the bulk crystal in our DFT code, with a search for lower electronic states (10 atoms): 19 s on one H100.", "ωB97M-V single point of the bulk crystal in our DFT code, with a search for lower electronic states (10 atoms): 25 s on one H100."]}